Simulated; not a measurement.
{"formula": "FeRh6Ir", "space_group": "Fm-3m", "property": "electric field gradients and quadrupole couplings", "method": {"name": "r²SCAN", "program": "dft", "known_error": "In our tests on 74 crystals, none a known magnet or with a U, 83 quadrupole couplings lay typically 10% from the measured ones, but small ones can be far off, and in four salts with nearly degenerate d orbitals Fe's Mössbauer splittings were mostly 1.6 to 3 times too large."}, "notes": ["The gradients are for atoms at rest. Vzz is the tensor's principal value of largest size.", "Spin–orbit coupling is left out, which can move the gradients at and beside Ir. In our tests it moved some heavy elements' by next to nothing, and Bi's in Bi₂Se₃ by over half.", "The remaining notes are on the crystal's structure and ground state.", "r²SCAN can give a metal moments that are too large, or that the real one lacks, and can choose the wrong order."], "caution": "Some of these results are doubtful; see the notes after them.", "values": {"sites": {"Fe": {"Vzz_1e21_V_per_m2": -0.33, "asymmetry": 0.0}, "Rh": {"Vzz_1e21_V_per_m2": 1.88, "asymmetry": 0.48, "Vzz_axis": "along ⟨110⟩ (towards a neighbouring Ir)"}, "Ir": {"Vzz_1e21_V_per_m2": null}}}, "structure": {"cell": {"a": 7.59}, "sites": [["Fe", "4a", 0, 0, 0], ["Rh", "24d", 0, 0.25, 0.25], ["Ir", "4b", 0.5, 0.5, 0.5]], "relaxed_in": "r²SCAN", "starting_structure": "a guess, made by putting other elements into another crystal's structure, and relaxing or resizing it with learned potentials"}, "ground_state": {"method": "r²SCAN", "program": "dft", "energy_above_hull_meV_per_atom": 0, "magnetic_order": "antiferromagnetic"}, "notes_on_the_results": {"notes": ["In 10²¹ V/m², Vzz comes out as −0.69 (asymmetry 0.00) at Ir. That isn't given as a value, since this run lacks the harder PAW data that we use for that element.", "At Rh, a coarser mesh of k-points changes the gradient by 17%.", "By Löwdin's projections, Rh's d orbitals hold 8.22 electrons, and dxy + dx²−y² − (dxz + dyz)/2 − dz² is +0.14, with z along the axis of Vzz. These counts move charge from anions to cations, so they compare only between sites with like neighbours, and to about 0.03 electron. A positive imbalance makes Vzz more positive, but uneven p orbitals, which aren't counted, often outweigh it.", "At Fe, a coarser mesh of k-points may change the gradient by up to a quarter, or by 0.04 × 10²¹ V/m² where it is small.", "The gradients are those of the magnetic state, whose order, uneven filling of the orbitals or slight distortion can give a site a gradient or an asymmetry that the structure's symmetry forbids. Where it makes a site's atoms differ, the largest is given. Vzz runs from +1.73 to +1.88 at Rh.", "The remaining notes are on the crystal's structure and ground state.", "In its magnetic order, a distortion strains the crystal by up to 0.2%, which is averaged out in the structure that is given."]}, "run_times": {"this_property": ["r²SCAN single point with electric field gradients, 2 runs (16 atoms, spin-polarised): 28 s (392 k-points) and 49 s (864 k-points) on 16 vCPUs.", "r²SCAN single point (16 atoms, 392 k-points, spin-polarised): 33 s on 16 vCPUs (AMD EPYC).", "Together these used 29 vCPU-minutes."]}}